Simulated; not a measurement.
{"material": "rock-salt MgO with 1 Zr for Mg and 2 Li for Mg in 16 formula units, in the lowest arrangement found, stress-free", "wanted": "its permittivity, soft modes and gap, as a capacitor's dielectric", "series": ["rock-salt MgO with 1 Zr for Mg in 16 formula units, made neutral, in the lowest arrangement found, stress-free: what makes it neutral changes", "rock-salt MgO with 1 M for Mg and 2 Li for Mg in 16 formula units, in the lowest arrangement found, stress-free: M changes", "rock-salt MgO with n times 1 Zr for Mg and 2 Li for Mg, in the lowest arrangement found, stress-free: the share changes"], "method": "Plane-wave PAW DFT in VASP 6.6.1 (a patched build, r10), at 0 K and without spin, in a neutral periodic cell, Mg₁₃ZrLi₂O₁₆. It has a cutoff of 600 eV, mostly the GW potentials, a correction for Pulay stress, and 16 k-points, moved a quarter of a step off Γ. The learned potential PET-MAD relaxed all 7 distinct arrangements of the added and missing atoms. It then searched for distortions from 188 shaken starts, and PBEsol relaxed its lowest 6 minima and went on from the lowest. The arrangements had two searches, of which the second and longer favoured symmetric ones, and replaced the first only if PBEsol put it 3 meV per formula unit lower. Each functional relaxed the atoms and the lattice itself, and went on downhill wherever a vibration at Γ was unstable, alone or with a strain, whose stiffness was taken from the learned potential. So only distortions with this cell's period were tried. Force constants are by central differences: along all 93 directions in PBEsol, and along the soft and polar ones (9 in r²SCAN+rVV10 and 12 in the LDA) in the others, with PBEsol's between the rest. Optical permittivities and Born charges are by perturbation theory, which VASP doesn't have for meta-GGAs. So each permittivity that is labelled r²SCAN+rVV10 has that functional's structure and forces, but PBEsol's optical part and Born charges on that structure. For fields of 1 MV/cm, the atoms are relaxed at fixed strain under the field's forces on their zero-field Born charges, with the symmetry that the field leaves. Gaps are on a finer mesh through Γ. A hybrid's is for the r²SCAN+rVV10 structure, as PBEsol's gap there plus the hybrid's change from it on a coarse mesh. The dielectric-dependent hybrid is PBE0 with its share of exact exchange set to 1 over PBEsol's mean optical permittivity there.", "definitions": "Permittivities are relative and at fixed strain, for one domain with classical ions at 0 K, and have no part from moving walls, hopping defects or carriers. a, b and c are the conventional axes of the ideal rock-salt structure, as this cell deforms them. Where it shears them, values along a, b and c are along the three perpendicular directions that lie nearest to them. A mean is a third of the trace. A numerical range is for every force constant being 0.1 eV/Å² stiffer or softer, and a permittivity is given as over a value where a direction that carries a dipole is too flat to resolve. The permittivity between two fields is the change in electric displacement over the change in field, each applied to the relaxed cell. An axis's soft mode is the lowest transverse vibration that gives at least a tenth of the ions' permittivity along it, or else the one that gives most. Where several give about a tenth, a slight change in the forces can change which that is. A negative frequency is an imaginary one. A polar distortion is one that allows a polarisation which the ions on their ideal sites wouldn't, and may be only a dopant's off-centring. Shifts are from the nearest ideal sites, less the anions' mean shift. Their polarisation has no part from the electrons, and includes that of the atoms that move around a dopant or vacancy, which isn't ferroelectricity. Space groups hold within 0.012 Å, and coordinations are Hoppe's effective ones. A cell's framework is the bonds of the cations on Mg's sites, up to 1.3 times each one's mean length. The cell counts as its phase while it keeps most of the ideal framework's bonds, gains few others, and keeps roughly its shape, so it may be tilted, distorted, or rebuilt around a dopant.", "known_errors": ["Against measurements, where the first method is judged by marks that were set beforehand. In these checks alone, a cell with any polar distortion counts as having a 1/ε of 0, since none of the measured crystals is ferroelectric.", "1/ε of rock-salt oxides at room temperature, in r²SCAN+rVV10, PBEsol and the LDA: 4 values are off by a mean 20%, 32% and 29%, or with signs −18%, −32% and −27% (mark 20%). That passes.", "1/ε between undoped oxides or their axes, in r²SCAN+rVV10, PBEsol and the LDA: 20 changes are off by 23%, 24% and 26% of their mean size (mark 50%); the sign is right in 20, 20 and 20 of 20 (mark 80%). That passes. Scored again afterwards, with each polar cell's own permittivity: 20 changes are off by 24%, 26% and 26% of their mean size; the sign is right in 20, 19 and 20 of 20.", "1/ε with doping or alloying, in rutile, perovskites and MgO, where Al in rutile has only a sign, in r²SCAN+rVV10, PBEsol and the LDA: 7 changes are off by 132%, 122% and 136% of their mean size (mark 50%); the sign is right in 8, 5 and 7 of 10 (mark 80%). That misses. Scored again afterwards, with each polar cell's own permittivity: 7 changes are off by 62%, 72% and 63% of their mean size; the sign is right in 8, 6 and 7 of 10.", "The permittivity in a field has no check against measurements for such oxides.", "Undoped oxides' soft modes at room temperature, in r²SCAN+rVV10, PBEsol and the LDA: 11 values are off by a mean 17%, 27% and 15%, or with signs −14%, −27% and −9% (mark 15%). That misses.", "Undoped oxides' lattice constants at room temperature, in r²SCAN+rVV10, PBEsol and the LDA: 12 values are off by a mean 0.2%, 0.3% and 1.2%, or with signs −0.2%, −0.3% and −1.2% (mark 0.5%). That passes.", "Undoped oxides' optical permittivity, which for the first method is PBEsol's on its structure, in r²SCAN+rVV10, PBEsol and the LDA: 7 values are off by a mean 15%, 16% and 15%, or with signs 15%, 16% and 15% (mark 10%). That misses.", "Undoped oxides' gaps, mostly optical ones, in HSE06, the dielectric-dependent hybrid, r²SCAN+rVV10, PBEsol and the LDA: 18 values are off by a mean 8%, 6%, 29%, 42% and 40%, or with signs −2.6%, 3.0%, −29%, −42% and −40% (mark 10%); 11 changes are off by 38%, 20%, 38%, 48% and 43% of their mean size (mark 50%); the sign is right in 10, 11, 10, 9 and 10 of 11 (mark 80%). That passes.", "Measured films of about Mg₁₃Be₃O₁₆ have a permittivity of 18 (Lee and others), nearly twice MgO's, which this method misses: r²SCAN+rVV10 gives about 9.6, against MgO's 9.5.", "A finer k-mesh moved a soft mode's force constant by up to 0.1 eV/Å² in rutile, anatase and SrTiO₃, which is about 3% of a permittivity of 100, and 30% of one of 1,000. Equivalent axes can differ by as much. Four cases were repeated whole on finer meshes, which moved their gaps by under 1%.", "In the first 63 repeats in Quantum ESPRESSO, with other potentials, PBEsol's 1/ε differed by a median 3%. Soft crystals differed more: KTaO₃'s permittivity was about 330 here and 2,500 there, and BaO's 109 and 75.", "A doped cell is one arrangement, and not an average over them. So the arrangement, and the cell's shape, can decide the sign of a change, and of a trend with the share.", "The learned potential slightly favours polar forms. Of the first 135 cells that were searched again from another seed, two ended lower, by 1 and 4 meV per formula unit. "], "static_permittivity_along_a_b_c": {"r²SCAN+rVV10": [11.6, 11.9, 11.6], "PBEsol": [12.5, 12.8, 12.4], "LDA": [11.6, 12.0, 11.7]}, "mean_static_permittivity": {"r²SCAN+rVV10": 11.7, "PBEsol": 12.6, "LDA": 11.8}, "optical_permittivity_along_a_b_c": {"PBEsol on the r²SCAN+rVV10 structure": [3.36, 3.35, 3.36], "PBEsol": [3.37, 3.36, 3.37], "LDA": [3.32, 3.31, 3.32]}, "along b (the most polarisable axis in PBEsol)": {"static_permittivity's_numerical_range": {"r²SCAN+rVV10": [11.8, 12.1], "PBEsol": [12.6, 13.0], "LDA": [11.9, 12.1]}, "permittivity_between_fields_of_±1_MV_per_cm": {"r²SCAN+rVV10": 11.9, "PBEsol": 12.8, "LDA": 12.0}, "polarisation_gained_in_each_field_uC_per_cm2": {"r²SCAN+rVV10": [0.97, 0.97], "PBEsol": [1.05, 1.05], "LDA": [0.97, 0.97]}, "energy_stored_in_each_field_J_per_cm3": {"r²SCAN+rVV10": [0.48, 0.48], "PBEsol": [0.52, 0.52], "LDA": [0.49, 0.49]}}, "soft_mode_along_a_b_c_per_cm": {"r²SCAN+rVV10": [327, 323, 327], "PBEsol": [308, 308, 312], "LDA": [325, 321, 398]}, "its_share_of_the_ions'_permittivity": {"r²SCAN+rVV10": [0.12, 0.14, 0.09], "PBEsol": [0.15, 0.14, 0.1], "LDA": [0.17, 0.14, 0.1]}, "the_cell's_lowest_and_highest_optical_vibration_per_cm": {"PBEsol": [175, 678]}, "gap_eV": {"r²SCAN+rVV10": 5.24, "PBEsol": 4.71, "LDA": 4.71, "HSE06": 6.44, "dielectric-dependent hybrid": 7.69}, "dielectric-dependent_hybrid's_share_of_exact_exchange": 0.298, "space_group": {"r²SCAN+rVV10": "Cm, barely polar", "PBEsol": "Cm, barely polar", "LDA": "Cm, whose arrangement is itself polar"}, "a_b_c_A": {"r²SCAN+rVV10": [4.224, 4.219, 4.208], "PBEsol": [4.244, 4.238, 4.227], "LDA": [4.194, 4.19, 4.18]}, "angles_deg": {"r²SCAN+rVV10": [90.0, 90.0, 90.0], "PBEsol": [90.0, 90.0, 90.0], "LDA": [90.0, 90.0, 90.0]}, "volume_per_formula_unit_A3": {"r²SCAN+rVV10": 18.75, "PBEsol": 19.01, "LDA": 18.36}, "mean_polar_shift_of_Mg_along_a_b_c_A": {"r²SCAN+rVV10": [0.005, 0.0, 0.004], "PBEsol": [0.005, 0.0, 0.004], "LDA": [0.005, 0.0, 0.004]}, "polarisation_of_the_ions'_shifts_by_formal_charges_uC_per_cm2": {"r²SCAN+rVV10": 0.9, "PBEsol": 0.9, "LDA": 1.0}, "what_explains_them_in_r²SCAN+rVV10": {"by_element": {"Mg": {"mean_bond_A": 2.096, "shortest_bond_A": 2.008, "coordination": 5.9, "largest_shift_A": 0.12, "mean_PBEsol_born_charge_along_a_b_c_e": [1.97, 1.99, 1.99]}, "Li": {"mean_bond_A": 2.151, "shortest_bond_A": 2.033, "coordination": 5.8, "largest_shift_A": 0.13, "mean_PBEsol_born_charge_along_a_b_c_e": [1.17, 1.08, 1.07]}, "Zr": {"mean_bond_A": 2.085, "shortest_bond_A": 2.044, "coordination": 6.0, "largest_shift_A": 0.05, "mean_PBEsol_born_charge_along_a_b_c_e": [4.69, 4.65, 4.71]}, "O": {"largest_shift_A": 0.07, "mean_PBEsol_born_charge_along_a_b_c_e": [-2.04, -2.04, -2.04]}}, "framework's_bonds": {"ideal": 96, "lost": 0, "new": 0}, "valence_edge": {"over_the_mean_potential_at_the_oxygen_cores_eV": 121.43, "elements'_shares": {"O": 0.97}}, "conduction_edge": {"over_the_mean_potential_at_the_oxygen_cores_eV": 126.67, "elements'_shares": {"Zr": 0.77, "O": 0.22}}}, "changes": {"from": "rock-salt MgO, stress-free", "1000 over the mean static permittivity": {"r²SCAN+rVV10": -20.3, "PBEsol": -19.6, "LDA": -21.3, "methods_agree_on_the_sign": "yes"}, "the permittivity between fields of ±1 MV/cm along the most polarisable axis": {"r²SCAN+rVV10": 2.43, "PBEsol": 2.7, "LDA": 2.6, "methods_agree_on_the_sign": "yes"}, "the gap, in eV": {"r²SCAN+rVV10": -0.51, "PBEsol": 0.06, "LDA": -0.33, "HSE06": -0.22, "dielectric-dependent hybrid": -0.42, "methods_agree_on_the_sign": "no"}}, "r²SCAN+rVV10_structure": {"cell_A": [[4.223, 4.219, 4.207], [4.225, 4.219, -4.209], [-4.223, 4.219, -4.207]], "fractional_positions": {"Mg": "0.2539 0.9886 0.7575; 0.9968 0.2452 0.2349; 0.2506 0.2434 0.0113; 0.9997 0.7566 0.7600; 0.5199 0.2452 0.7580; 0.2530 0.5046 0.2423; 0.2592 0.7549 0.4981; 0.5018 0.9956 0.5026; 0.7471 0.0110 0.2419; 0.7454 0.2434 0.5061; 0.4834 0.7566 0.2437; 0.5027 0.5002 0.9971; 0.7470 0.7549 0.9860", "Li": "0.9952 0.0080 0.9968; 0.7433 0.4931 0.7636", "Zr": "0.9961 0.5000 0.5039", "O": "0.0002 0.9999 0.5000; 0.0072 0.2471 0.7456; 0.0066 0.5002 0.0058; 0.5001 0.9999 0.9999; 0.2570 0.9998 0.2568; 0.4940 0.5002 0.4932; 0.0004 0.7436 0.2559; 0.2486 0.4999 0.7491; 0.2479 0.2525 0.4997; 0.5004 0.2493 0.2503; 0.7434 0.9998 0.7432; 0.4954 0.7549 0.7497; 0.2579 0.7426 0.9995; 0.7510 0.4999 0.2515; 0.7437 0.2521 0.0042; 0.7512 0.7569 0.4919"}}, "run_times": ["a search with the learned potential PET-MAD (32 atoms): 70 s on 16 vCPUs (Intel Xeon).", "a search with the learned potential PET-MAD (32 atoms): 91 s on 32 vCPUs (Intel Xeon).", "PBEsol relaxation in VASP, 7 runs (32 atoms): 77 to 135 s each on 32 vCPUs (AMD EPYC, Intel Xeon).", "PBEsol forces on displaced atoms in VASP, 8 runs (32 atoms): 313 to 909 s each on 32 vCPUs (AMD EPYC, Intel Xeon).", "r²SCAN+rVV10 relaxation in VASP (32 atoms): 637 s on 32 vCPUs (AMD EPYC).", "PBEsol permittivity and Born charges by perturbation theory in VASP, 2 runs (32 atoms): 471 to 514 s each on 32 vCPUs (Intel Xeon).", "r²SCAN+rVV10 forces on displaced atoms in VASP, 6 runs (32 atoms): 315 to 533 s each on 32 vCPUs (AMD EPYC, Intel Xeon).", "r²SCAN+rVV10 relaxation under constant forces in VASP (32 atoms): 821 s on 32 vCPUs (AMD EPYC).", "r²SCAN+rVV10 levels on a fine mesh in VASP (32 atoms): 262 s on 32 vCPUs (AMD EPYC).", "PBEsol relaxation under constant forces in VASP (32 atoms): 77 s on 32 vCPUs (AMD EPYC).", "PBEsol levels on a fine mesh in VASP, 2 runs (32 atoms): 113 to 158 s each on 32 vCPUs (AMD EPYC, Intel Xeon).", "LDA relaxation in VASP (32 atoms): 248 s on 32 vCPUs (AMD EPYC).", "LDA forces on displaced atoms in VASP, 4 runs (32 atoms): 55 to 468 s each on 32 vCPUs (AMD EPYC, Intel Xeon).", "LDA permittivity and Born charges by perturbation theory in VASP (32 atoms): 380 s on 32 vCPUs (AMD EPYC).", "LDA relaxation under constant forces in VASP (32 atoms): 99 s on 32 vCPUs (Intel Xeon).", "LDA levels on a fine mesh in VASP (32 atoms): 83 s on 32 vCPUs (Intel Xeon).", "HSE06 single point in VASP (32 atoms): 1,486 s on 32 vCPUs (AMD EPYC).", "dielectric-dependent hybrid single point in VASP (32 atoms): 735 s on 32 vCPUs (AMD EPYC)."]}